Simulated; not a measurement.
{"formula": "TlBiTe2", "space_group": "R-3m", "property": "infrared spectrum", "method": {"name": "r²SCAN+rVV10, from the harmonic vibrations at Γ and the Born charges, with the response to a field in r²SCAN", "program": "dft", "known_error": "In our tests of r²SCAN on 200 measured infrared and Raman lines of 41 crystals, half of the frequencies were within 1.6% and nine in ten within 7%, soft ones worst, but no intensity was compared with a measurement."}, "notes": ["By symmetry, the optical modes are A1g + Eg, seen in Raman spectra alone; and 2A2u + 2Eu, seen in infrared spectra alone.", "Only a few kinds of bond are examined in naming a mode's motion, so it may also stretch others.", "The lines are at their harmonic, transverse frequencies. Stability away from Γ wasn't calculated. Intensities are areas, averaged over directions and for a mole of the formula as it's written. A relative one has the largest as 100, and is null where symmetry forbids the line. Brackets give the direction of the field that is absorbed. Only the main shares of the kinetic energy are given.", "The remaining notes are on the crystal's structure and ground state.", "Without spin–orbit coupling, the gap in r²SCAN+rVV10 of a compound of Pb, Bi or Po can be far wider than the real one, as it is in PbTe and Bi₂Te₃.", "With spin–orbit coupling a gap in r²SCAN+rVV10 is usually too narrow, so it needn't be nearer the real one than the gap without."], "caution": "Some of these results are doubtful; see the notes after them.", "structure": {"cell": {"a": 4.522, "c": 23.504}, "sites": [["Tl", "3a", 0, 0, 0], ["Bi", "3b", 0, 0, 0.5], ["Te", "6c", 0, 0, 0.242]], "relaxed_in": "r²SCAN+rVV10", "starting_structure": "a calculated one from the Materials Project"}, "values": {"infrared_active_lines": 4, "strongest_line_cm-1": 57, "its_intensity_km_per_mol": 1560, "total_intensity_km_per_mol": 2006, "highest_polar_longitudinal_frequency_cm-1": 130, "lines": [{"frequency_cm-1": 46, "symmetry": "Eu (⊥ c)", "relative_intensity": 0, "raman_active": false, "kinetic_energy": "Tl 68%, Bi 23%"}, {"frequency_cm-1": 50, "symmetry": "A2u (∥ c)", "relative_intensity": 16, "raman_active": false, "kinetic_energy": "Tl 64%, Te 34%"}, {"frequency_cm-1": 57, "symmetry": "Eu (⊥ c)", "relative_intensity": 100, "raman_active": false, "kinetic_energy": "Te 53%, Bi 46%", "motion": "stretches Bi–Te"}, {"frequency_cm-1": 101, "symmetry": "Eg", "relative_intensity": null, "raman_active": true, "kinetic_energy": "Te 100%"}, {"frequency_cm-1": 109, "symmetry": "A1g", "relative_intensity": null, "raman_active": true, "kinetic_energy": "Te 100%"}, {"frequency_cm-1": 111, "symmetry": "A2u (∥ c)", "relative_intensity": 12, "raman_active": false, "kinetic_energy": "Bi 67%, Te 28%", "motion": "stretches Bi–Te"}]}, "ground_state": {"method": "r²SCAN+rVV10", "program": "dft", "energy_above_hull_meV_per_atom": 0, "magnetic_order": "none"}, "notes_on_the_results": {"notes": ["The Born charges, as means over directions and each element's atoms, are 2.96 for Tl, 6.94 for Bi and −4.95 for Te. A line's dipole needn't follow from the mean Born charges, since their principal values run from 2.28 to 4.34 for Tl and from 4.10 to 8.36 for Bi.", "Spin–orbit coupling closes the gap in r²SCAN+rVV10, so these values, which leave it out, may be far off."]}, "run_times": {"this_property": ["r²SCAN+rVV10 finite-difference Γ-point phonons with their ground state (4 atoms, 256 k-points): 16 s on 16 vCPUs (AMD EPYC).", "r²SCAN DFPT permittivity and Born charges with their ground state (4 atoms, 256 k-points, further k-points of its own for the field's response): 40 s on 16 vCPUs (Intel Xeon).", "Together these used 15 vCPU-minutes."]}}